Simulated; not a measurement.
{"formula": "Zn4SeS3", "space_group": "P-43m", "property": "a dopant's or impurity's charge states, levels and formation energy", "of": {"defect": "Ge on S's site"}, "series": ["Guests on S's site in Zn4SeS3 (P-43m)", "Ge on S's site in different crystals"], "results": {"r²SCAN": {"method": {"name": "r²SCAN supercell at one k-point, searched from several starting structures in PBEsol, corrected for its size, and set against HSE06's band edges, with the energies of the states that are stable or nearly so from a larger supercell of 96 atoms", "program": "VASP 6.6.1 for the supercells and the alignment of the band edges, and our DFT code for the host's permittivities, gap in HSE06 and competing phases, with our own scripts for the search, the relaxations and the size correction", "known_error": "As it's run here, against 16 measured levels of s and p elements on a site (12 in Si or Ge), this method was 0.09 eV off on average, or 7% of the gap (34% at worst), where guessing mid-gap is 31% off. That passed our mark. It gave no value for 2 more. The tests of the method as it's run here weren't blind: the calculation, and our rules for which values count, were refined after results on those cases had been seen, though nothing was fitted to them. Formation energies were checked only for 8 interstitial 3d metals in Si, and were 0.43 eV (16%) from measured ones on average, and mostly too low.", "formation_energies": "They are VASP's, all raised by 0.03 eV, which is our DFT code's difference from it on single points at a charge of 0, each with its own elements. That is because VASP's PAW files here are lighter."}, "values": {"host_band_gap_in_HSE06_eV": 3.03, "stable_charges": [4, 1, 0, -1, -2], "further_charges_may_be_stable": true, "transition_levels": [{"charges": "+4/+1", "above_valence_band_eV": 0.39, "below_conduction_band_eV": 2.65}, {"charges": "+1/0", "above_valence_band_eV": 0.84, "below_conduction_band_eV": 2.19}, {"charges": "0/-1", "above_valence_band_eV": 1.83, "below_conduction_band_eV": 1.21}, {"charges": "-1/-2", "above_valence_band_eV": 2.52, "below_conduction_band_eV": 0.51}], "formation_energy_with_fermi_level_at_valence_band_top_eV": {"+4": 0.27, "+3": 0.67, "+2": 1.07, "+1": 1.43, "0": 2.27, "-1": 4.1, "-2": 6.62}, "formation_energy_with_fermi_level_in_mid_gap_eV": 2.27, "growth_for_these_energies": {"favours_the_defect": "most", "chemical_potentials_from_elements_at_0_K_eV": {"Ge": 0.0, "S": -1.97}, "in_equilibrium_with": ["the phases into which the crystal would decompose, in its place", "elemental Ge", "elemental Zn", "solid ZnS from the Materials Project"]}, "unpaired_electrons": {"+4": 0, "+1": null, "0": 2, "-1": 1, "-2": 0}}, "bader_charges": {"method": "Bader's partition of r²SCAN's density in our DFT code, on VASP's structures and spins, in units of e. They are usually much smaller than formal charges.", "by_the_cell's_charge": {"+4": {"guest": 0.86, "atom_that_it_replaces": -0.97, "nearest_neighbours": [{"element": "Zn", "count": 1, "mean_charge": 0.92, "in_the_perfect_crystal": 0.93}, {"element": "Se", "count": 1, "mean_charge": -0.75, "in_the_perfect_crystal": -0.84}, {"element": "S", "count": 2, "mean_charge": -0.89, "in_the_perfect_crystal": -0.97}]}, "+1": {"guest": -0.13, "atom_that_it_replaces": -0.97, "nearest_neighbours": [{"element": "Zn", "count": 4, "mean_charge": 0.78, "in_the_perfect_crystal": 0.93}]}, "0": {"guest": -0.35, "atom_that_it_replaces": -0.97, "nearest_neighbours": [{"element": "Zn", "count": 4, "mean_charge": 0.75, "in_the_perfect_crystal": 0.93}]}, "−1": {"guest": -0.48, "atom_that_it_replaces": -0.97, "nearest_neighbours": [{"element": "Zn", "count": 4, "mean_charge": 0.69, "in_the_perfect_crystal": 0.93}]}, "−2": {"guest": -0.56, "atom_that_it_replaces": -0.97, "nearest_neighbours": [{"element": "Zn", "count": 4, "mean_charge": 0.6, "in_the_perfect_crystal": 0.93}]}}}, "second_code": {"method": "Our DFT code repeated the stable states in r²SCAN as single points on VASP's structures and spins, with its own PAW files and its own energies of the elements. It then searched each for a lower electronic state, with the spin free and the atoms held. The structures, the band edges, any change in a larger supercell and any hydrogen-like estimate are taken from the first calculation, so those aren't checked.", "levels_above_valence_band": {"(+4/+1)": {"VASP_eV": 0.39, "dft_eV": 0.42, "difference_as_percent_of_the_gap": 1.0}, "(+1/0)": {"VASP_eV": 0.84, "dft_eV": 0.85, "difference_as_percent_of_the_gap": 0.1}, "(0/−1)": {"VASP_eV": 1.83, "dft_eV": 1.82, "difference_as_percent_of_the_gap": -0.1}, "(−1/−2)": {"VASP_eV": 2.52, "dft_eV": 2.52, "difference_as_percent_of_the_gap": -0.2}}, "formation_energy_from_the_elements_in_mid_gap": {"VASP_eV": 4.2, "dft_eV": 4.24, "difference_as_percent": 0.8}, "search_by_charge": {"+4": "It found no state more than 0.05 eV lower.", "+1": "It found no state more than 0.05 eV lower.", "0": "It found no state more than 0.05 eV lower.", "−1": "It found no state more than 0.05 eV lower.", "−2": "It found no state more than 0.05 eV lower."}}, "g0w0": {"method": "Our DFT code ran G₀W₀ from r²SCAN, without spin–orbit coupling, on the host's own cell, with a k-mesh of 3×3×3, and on the defect's closed shells, with the supercell's 48 sites and one k-point. A closed shell's quasiparticle gives the level with the atoms held, and our own code corrects that for the cell's size, taking its charge as a point. VASP's energy of the relaxation that follows is added where an electron leaves, and subtracted where one arrives. A level that takes several electrons at once is the mean of its steps. These levels weren't converged in the cell's size or checked against measurements, and a d or f level can depend strongly on the functional from which G₀W₀ starts.", "host's_gap_eV": 3.4, "levels": {"(+4/+1)": {"r²SCAN's_level_as_percent_of_HSE06's_gap": 13, "G₀W₀'s_level_above_its_valence_band_eV": 0.57, "as_percent_of_its_gap": 17, "steps": [{"from_charge": 4, "to_charge": 3, "G₀W₀'s_level_with_the_atoms_held_eV": 2.19, "r²SCAN's_relaxation_energy_eV": 1.2, "change_in_a_larger_supercell_eV": -0.42}, {"from_charge": 2, "to_charge": 3, "G₀W₀'s_level_with_the_atoms_held_eV": -0.53, "r²SCAN's_relaxation_energy_eV": 1.15, "change_in_a_larger_supercell_eV": -0.12}, {"from_charge": 2, "to_charge": 1, "G₀W₀'s_level_with_the_atoms_held_eV": 1.28, "r²SCAN's_relaxation_energy_eV": 0.56, "change_in_a_larger_supercell_eV": -0.08}]}, "(−1/−2)": {"r²SCAN's_level_as_percent_of_HSE06's_gap": 83, "G₀W₀'s_level_above_its_valence_band_eV": 2.83, "as_percent_of_its_gap": 83, "steps": [{"from_charge": -2, "to_charge": -1, "G₀W₀'s_level_with_the_atoms_held_eV": 2.35, "r²SCAN's_relaxation_energy_eV": 0.46, "change_in_a_larger_supercell_eV": 0.02}]}}}}, "HSE06": {"method": {"name": "HSE06 supercell at one k-point, with the atoms relaxed from where r²SCAN left them after a search in PBEsol, and also from where the other hybrid did, and corrected for its size, with r²SCAN's changes of energy in a larger supercell of 96 atoms", "program": "Our DFT code, after the semilocal runs in VASP 6.6.1, with our own scripts for the search, the relaxations and the size correction", "known_error": "As it's run here, against 18 measured levels of s and p elements on a site (13 in Si or Ge), this method was 0.08 eV off on average, or 9% of the gap (36% at worst), and mostly too high, where guessing mid-gap is 32% off. That passed our mark. The tests of the method as it's run here weren't blind: the calculation, and our rules for which values count, were refined after results on those cases had been seen, though nothing was fitted to them."}, "values": {"host_band_gap_eV": 3.03, "stable_charges": [4, 1, 0, -1, -2], "further_charges_may_be_stable": true, "transition_levels": [{"charges": "+4/+1", "above_valence_band_eV": 0.57, "below_conduction_band_eV": 2.47}, {"charges": "+1/0", "above_valence_band_eV": 0.89, "below_conduction_band_eV": 2.14}, {"charges": "0/-1", "above_valence_band_eV": 1.88, "below_conduction_band_eV": 1.16}, {"charges": "-1/-2", "above_valence_band_eV": 2.57, "below_conduction_band_eV": 0.46}], "capture_of_a_carrier": {"charge_before": -1, "captures": "hole", "zero_phonon_line_eV": 1.88, "relaxation_energy_eV": 0.47, "mean_phonon_energy_meV": 23, "huang_rhys_factor": 20.8, "classical_barrier_to_nonradiative_capture_eV": 1.04, "emission_peak_if_radiative_eV": 1.4, "emission_width_at_300_K_eV": 0.38}}}, "DD-RSH-CAM": {"method": {"name": "DD-RSH-CAM supercell at one k-point, with the atoms relaxed from where r²SCAN left them after a search in PBEsol, and also from where the other hybrid did, and corrected for its size, with r²SCAN's changes of energy in a larger supercell of 96 atoms", "program": "Our DFT code, after the semilocal runs in VASP 6.6.1, with our own scripts for the search, the relaxations and the size correction", "known_error": "As it's run here, against 16 measured levels of s and p elements on a site (13 in Si or Ge), this method was 0.10 eV off on average, or 10% of the gap (42% at worst), and mostly too high, where guessing mid-gap is 31% off. That passed our mark. It gave no value for 2 more. The tests of the method as it's run here weren't blind: the calculation, and our rules for which values count, were refined after results on those cases had been seen, though nothing was fitted to them."}, "values": {"host_band_gap_eV": 3.71, "stable_charges": [4, 1, 0, -1, -2], "further_charges_may_be_stable": true, "transition_levels": [{"charges": "+4/+1", "above_valence_band_eV": 1.01, "below_conduction_band_eV": 2.69}, {"charges": "+1/0", "above_valence_band_eV": 1.31, "below_conduction_band_eV": 2.39}, {"charges": "0/-1", "above_valence_band_eV": 2.34, "below_conduction_band_eV": 1.36}, {"charges": "-1/-2", "above_valence_band_eV": 3.06, "below_conduction_band_eV": 0.65}], "capture_of_a_carrier": {"charge_before": -1, "captures": "hole", "zero_phonon_line_eV": 2.34, "relaxation_energy_eV": 0.51, "mean_phonon_energy_meV": 23, "huang_rhys_factor": 21.7, "classical_barrier_to_nonradiative_capture_eV": 1.67, "emission_peak_if_radiative_eV": 1.84, "emission_width_at_300_K_eV": 0.39}}}}, "formation_energy_from_the_elements_in_mid_gap": {"about": "The guest comes from its element at 0 K, and any atom that it replaces returns to its own, so no compound limits their chemical potentials. The Fermi level is in the middle of HSE06's gap, and each method has its own lowest charge there. The elements have r²SCAN's structures and magnetic orders in each method, but for weak moments and moves worth under 0.05 eV, and any change that r²SCAN found in a larger supercell is added in each. Unless it's noted otherwise, the r²SCAN and rev-vdW-DF2 values are VASP's, shifted by our DFT code's difference from it on single points in r²SCAN. The HSE06 value comes from the same code and supercells as its levels, with no dispersion forces. The rev-vdW-DF2 value comes from single points in VASP on r²SCAN's structures and spins, at each charge within 0.5 eV of the lowest in r²SCAN. HSE06's and rev-vdW-DF2's formation energies haven't been checked against measurements.", "r²SCAN": {"program": "VASP, shifted towards our DFT code", "charge": 0, "energy_eV": 4.24}, "HSE06": {"program": "our DFT code", "charge": 0, "energy_eV": 4.43, "by_charge_with_fermi_level_at_valence_band_top_eV": {"+4": 1.83, "+1": 3.54, "0": 4.43, "−1": 6.31, "−2": 8.88}}, "rev-vdW-DF2": {"program": "VASP, shifted towards our DFT code", "charge": 0, "energy_eV": 3.97}, "agreement": {"on_the_sign": "they agree", "spread_eV": 0.46, "spread_as_percent_of_the_mean_size": 11}}, "explaining_quantities": {"about": "These are for the first supercell, and the charges that came out stable, except those whose energy is only an estimate. Each functional relaxes from the last one's structure, and stops once it's predicted to gain under 8 meV more (16 in r²SCAN, after its first step), so distances may be a few hundredths of an Å off its own minimum, or still the last one's. One k-point can split bonds that should be equal, by as much as 6% for a soft centre in a narrow gap, and so a splitting of that size doesn't show a real distortion. A guest's move off its site may be false too. Orbitals are Kohn–Sham ones at the supercell's one k-point, which misses the band edges, and count from that functional's own valence-band top with no correction for the cell's charge, so they aren't transition levels. The nearest atoms needn't all be bonded.", "host_band_edges_on_r²SCAN's_structure_with_the_mean_potentials_aligned": {"r²SCAN": {"valence_band_top_eV": 0.0, "conduction_band_bottom_eV": 2.4}, "HSE06": {"valence_band_top_eV": -0.42, "conduction_band_bottom_eV": 2.62}}, "host_static_permittivity_in_r²SCAN_principal_values": [8.8, 8.8, 8.8], "r²SCAN": {"moments_and_shares": "within VASP's atomic spheres", "nearest_atoms_of_the_replaced_atom_Å": {"Zn": [2.34, 2.34, 2.34, 2.34]}, "by_charge": {"+4": {"nearest_atoms_Å": {"S": [2.5, 2.54], "Se": [2.55], "Zn": [2.81]}, "guest_off_its_site_Å": 1.64, "largest_move_of_a_host_atom_Å": 2.13, "the_cell's_moment_μB": 0, "highest_filled_orbital": {"eV": -0.5, "percent_on_the_guest": 1}, "lowest_empty_orbital": {"eV": 2.47, "percent_on_the_guest": 17}}, "+1": {"is_settled": false, "no_atom_moved_in_this_functional": true, "nearest_atoms_Å": {"Zn": [2.46, 2.49, 2.55, 2.61]}, "guest_off_its_site_Å": 0.11, "largest_move_of_a_host_atom_Å": 0.37, "the_cell's_moment_μB": 1, "moment_on_the_guest_μB": 0.28, "highest_filled_orbital": {"eV": 0.24, "percent_on_the_guest": 34}, "lowest_empty_orbital": {"eV": 0.86, "percent_on_the_guest": 40}}, "0": {"no_atom_moved_in_this_functional": true, "nearest_atoms_Å": {"Zn": [2.44, 2.44, 2.45, 2.46]}, "guest_off_its_site_Å": 0.01, "largest_move_of_a_host_atom_Å": 0.2, "the_cell's_moment_μB": 2, "moment_on_the_guest_μB": 0.54, "highest_filled_orbital": {"eV": 0.51, "percent_on_the_guest": 34}, "lowest_empty_orbital": {"eV": 1.46, "percent_on_the_guest": 36}}, "-1": {"no_atom_moved_in_this_functional": true, "nearest_atoms_Å": {"Zn": [2.37, 2.37, 2.37, 2.38]}, "guest_off_its_site_Å": 0.01, "largest_move_of_a_host_atom_Å": 0.15, "the_cell's_moment_μB": 1, "moment_on_the_guest_μB": 0.26, "highest_filled_orbital": {"eV": 1.08, "percent_on_the_guest": 33}, "lowest_empty_orbital": {"eV": 1.8, "percent_on_the_guest": 35}}, "-2": {"nearest_atoms_Å": {"Zn": [2.29, 2.3, 2.3, 2.3]}, "guest_off_its_site_Å": 0.01, "largest_move_of_a_host_atom_Å": 0.09, "the_cell's_moment_μB": 0, "highest_filled_orbital": {"eV": 1.39, "percent_on_the_guest": 32}, "lowest_empty_orbital": {"eV": 3.89, "percent_on_the_guest": 1}}}}, "HSE06": {"moments_and_shares": "Hirshfeld's and Voronoi's, in our DFT code", "nearest_atoms_of_the_replaced_atom_Å": {"Zn": [2.34, 2.34, 2.34, 2.34]}, "by_charge": {"+4": {"nearest_atoms_Å": {"S": [2.45, 2.46], "Se": [2.58], "Zn": [2.85]}, "guest_off_its_site_Å": 1.77, "largest_move_of_a_host_atom_Å": 2.27, "the_cell's_moment_μB": 0, "highest_filled_orbital": {"eV": -0.46, "percent_on_the_guest": 5}, "lowest_empty_orbital": {"eV": 3.12, "percent_on_the_guest": 9}}, "+1": {"nearest_atoms_Å": {"Zn": [2.5, 2.52, 2.59, 2.66]}, "guest_off_its_site_Å": 0.14, "largest_move_of_a_host_atom_Å": 0.41, "the_cell's_moment_μB": 1, "moment_on_the_guest_μB": 0.47, "highest_filled_orbital": {"eV": 0.38, "percent_on_the_guest": 37}, "lowest_empty_orbital": {"eV": 1.63, "percent_on_the_guest": 43}}, "0": {"nearest_atoms_Å": {"Zn": [2.46, 2.47, 2.48, 2.48]}, "guest_off_its_site_Å": 0.0, "largest_move_of_a_host_atom_Å": 0.22, "the_cell's_moment_μB": 2, "moment_on_the_guest_μB": 0.88, "highest_filled_orbital": {"eV": 0.66, "percent_on_the_guest": 37}, "lowest_empty_orbital": {"eV": 2.18, "percent_on_the_guest": 37}}, "-1": {"nearest_atoms_Å": {"Zn": [2.37, 2.37, 2.38, 2.38]}, "guest_off_its_site_Å": 0.02, "largest_move_of_a_host_atom_Å": 0.17, "the_cell's_moment_μB": 1, "moment_on_the_guest_μB": 0.42, "highest_filled_orbital": {"eV": 1.24, "percent_on_the_guest": 33}, "lowest_empty_orbital": {"eV": 2.47, "percent_on_the_guest": 36}}, "-2": {"nearest_atoms_Å": {"Zn": [2.32, 2.32, 2.32, 2.32]}, "guest_off_its_site_Å": 0.02, "largest_move_of_a_host_atom_Å": 0.1, "the_cell's_moment_μB": 0, "highest_filled_orbital": {"eV": 1.61, "percent_on_the_guest": 33}, "lowest_empty_orbital": {"eV": 4.56, "percent_on_the_guest": 1}}}}, "DD-RSH-CAM": {"moments_and_shares": "Hirshfeld's and Voronoi's, in our DFT code", "nearest_atoms_of_the_replaced_atom_Å": {"Zn": [2.34, 2.34, 2.34, 2.34]}, "by_charge": {"+4": {"nearest_atoms_Å": {"S": [2.44, 2.45], "Se": [2.55], "Zn": [2.86]}, "guest_off_its_site_Å": 1.76, "largest_move_of_a_host_atom_Å": 2.27, "the_cell's_moment_μB": 0, "highest_filled_orbital": {"eV": -0.43, "percent_on_the_guest": 6}, "lowest_empty_orbital": {"eV": 3.82, "percent_on_the_guest": 16}}, "+1": {"nearest_atoms_Å": {"Zn": [2.53, 2.55, 2.61, 2.68]}, "guest_off_its_site_Å": 0.14, "largest_move_of_a_host_atom_Å": 0.44, "the_cell's_moment_μB": 1, "moment_on_the_guest_μB": 0.49, "highest_filled_orbital": {"eV": 0.56, "percent_on_the_guest": 40}, "lowest_empty_orbital": {"eV": 2.32, "percent_on_the_guest": 44}}, "0": {"nearest_atoms_Å": {"Zn": [2.48, 2.49, 2.49, 2.5]}, "guest_off_its_site_Å": 0.0, "largest_move_of_a_host_atom_Å": 0.24, "the_cell's_moment_μB": 2, "moment_on_the_guest_μB": 0.92, "highest_filled_orbital": {"eV": 0.83, "percent_on_the_guest": 39}, "lowest_empty_orbital": {"eV": 2.88, "percent_on_the_guest": 39}}, "-1": {"nearest_atoms_Å": {"Zn": [2.39, 2.39, 2.4, 2.4]}, "guest_off_its_site_Å": 0.02, "largest_move_of_a_host_atom_Å": 0.18, "the_cell's_moment_μB": 1, "moment_on_the_guest_μB": 0.45, "highest_filled_orbital": {"eV": 1.48, "percent_on_the_guest": 35}, "lowest_empty_orbital": {"eV": 3.19, "percent_on_the_guest": 38}}, "-2": {"nearest_atoms_Å": {"Zn": [2.34, 2.34, 2.34, 2.34]}, "guest_off_its_site_Å": 0.02, "largest_move_of_a_host_atom_Å": 0.11, "the_cell's_moment_μB": 0, "highest_filled_orbital": {"eV": 1.87, "percent_on_the_guest": 35}, "lowest_empty_orbital": {"eV": 5.2, "percent_on_the_guest": 1}}}}}, "structure": {"host": {"relaxed_in": "r²SCAN", "relaxed_by": "our DFT code", "cell": {"a": 5.459}, "sites": [["Zn", "4e", 0.2564, 0.2564, 0.2564], ["Se", "1a", 0, 0, 0], ["S", "3c", 0, 0.5, 0.5]], "starting_structure": "an ordered model of a disordered alloy, made by putting other elements into a structure from the Materials Project or the Crystallography Open Database and relaxing it with the learned potential PET-OMat"}, "defect_in_r²SCAN": {"supercell_vectors_Å": [[-5.459, -5.459, 5.459], [-5.459, 5.459, 5.459], [-5.459, 0.0, -10.918]], "the_16_nearest_atoms_from_the_guest_by_charge_Å": {"+4": [["S", -1.63, -0.87, -1.69], ["S", -1.65, 1.72, 0.88], ["Se", 0.89, 1.69, -1.68], ["Zn", -1.96, 1.42, -1.43], ["Zn", -0.71, -2.55, 2.55], ["Zn", -3.1, -2.25, -0.38], ["Zn", 2.81, 0.7, 2.53], ["Zn", -3.13, 0.39, 2.25], ["Zn", 2.83, -2.56, -0.72], ["Zn", -0.28, 3.27, 2.2], ["Zn", -0.37, -2.27, -3.25], ["Zn", 2.39, 0.4, -3.18], ["Zn", 2.38, 3.21, -0.38], ["Se", 1.0, 1.76, 3.59], ["Se", 1.0, -3.6, -1.79], ["S", -1.79, -0.92, 3.64]], "+1, not settled": [["Zn", 1.54, -1.31, -1.41], ["Zn", 1.57, 1.38, 1.35], ["Zn", -1.83, -1.23, 1.27], ["Zn", -1.87, 1.28, -1.29], ["Se", -0.08, -2.52, 2.5], ["Se", -0.16, 2.56, -2.54], ["Se", -0.14, -2.63, -2.64], ["Se", -0.03, 2.69, 2.65], ["S", 2.74, -2.74, -0.05], ["S", 2.75, -0.01, 2.75], ["S", 2.73, 2.79, -0.07], ["S", 2.76, 0.05, -2.81], ["S", -2.94, 2.77, 0.07], ["S", -2.96, -2.75, -0.01], ["S", -2.96, 0.05, 2.77], ["S", -2.96, -0.05, -2.78]], "0": [["Zn", 1.59, -1.31, -1.31], ["Zn", -1.59, -1.31, 1.32], ["Zn", -1.6, 1.33, -1.3], ["Zn", 1.59, 1.33, 1.32], ["Se", 0.0, -2.66, -2.66], ["Se", -0.01, -2.66, 2.66], ["Se", -0.05, 2.68, -2.67], ["Se", 0.04, 2.68, 2.67], ["S", -2.81, -0.01, -2.76], ["S", 2.8, -0.01, 2.77], ["S", 2.81, 0.02, -2.76], ["S", 2.8, 2.78, -0.03], ["S", -2.82, 0.02, 2.77], ["S", 2.82, -2.77, 0.0], ["S", -2.81, 2.78, 0.04], ["S", -2.82, -2.77, 0.01]], "-1": [["Zn", 1.46, -1.23, -1.4], ["Zn", 1.46, 1.22, 1.4], ["Zn", -1.5, 1.21, -1.39], ["Zn", -1.5, -1.22, 1.38], ["Se", -0.05, 2.71, -2.72], ["Se", -0.03, -2.72, 2.72], ["S", 2.73, 2.72, 0.02], ["Se", 0.02, 2.72, 2.73], ["Se", 0.0, -2.73, -2.73], ["S", 2.74, -2.73, -0.03], ["S", -2.76, 2.72, -0.02], ["S", -2.77, -2.73, 0.02], ["S", 2.81, 0.01, -2.81], ["S", 2.8, -0.03, 2.83], ["S", -2.84, 0.01, 2.8], ["S", -2.83, -0.03, -2.82]], "-2": [["Zn", 1.37, -1.31, -1.29], ["Zn", -1.37, -1.32, 1.29], ["Zn", 1.36, 1.32, 1.31], ["Zn", -1.36, 1.32, -1.3], ["S", 2.75, -0.01, -2.75], ["S", -2.76, -0.01, 2.75], ["S", 2.76, 2.79, 0.03], ["S", -2.75, 2.79, -0.02], ["S", -2.77, 0.02, -2.79], ["S", 2.76, 0.02, 2.79], ["S", 2.77, -2.79, 0.0], ["Se", -0.01, 2.79, -2.77], ["Se", 0.01, 2.79, 2.77], ["S", -2.78, -2.79, 0.0], ["Se", 0.02, -2.78, -2.79], ["Se", -0.02, -2.79, 2.78]]}}}, "notes": {"on all the methods": ["Charges from +4 to −2 were calculated, in a supercell of 48 atoms whose images lie 9.5 Å apart. There, at one mean-value k-point, away from Γ, VASP relaxed 92 defect structures with PBEsol, and then, with r²SCAN, the best at each charge that the defect held. A relaxation stops, often at its first step in the second functional, once it is predicted to gain under 4 meV more in the first or 8 meV in the second (16 after its first step), and that gain is counted. One that runs out of steps may have up to 50 meV left. The size correction (after Kumagai and Oba) uses a static permittivity of 8.8. Of the structures in PBEsol, 52 began from random distortions, at charges of +4, +3, +2, +1, 0, −1 and −2. Where PBEsol left other forms near the best there, the lowest few were relaxed in r²SCAN too. Last, nine in PBEsol began from the best structure of a nearby charge. That stage, with its finds carried to nearby charges, lowered the first supercell's own state by 0.46 eV at +4. Since the first supercell's size can decide between close structures, seven more of them, at charges of +4, +3, +2 and +1, were relaxed in r²SCAN in a larger one too. No clearly lower state came of that.", "No charge more positive than +4 was calculated, though it may reach one, so a level may be missing, and the formation energy too high.", "Only the nearest neighbours are listed, so longer bonds may be left out.", "Every value leaves out spin–orbit coupling, which in r²SCAN narrows the host's gap by 0.05 eV (2%).", "The host was relaxed with its symmetry kept. On a coarser k-mesh that both codes took, VASP's gap with the supercell's PAW files differs from our DFT code's in HSE06 by −0.020 eV (−0.7%), and in DD-RSH-CAM by −0.018 eV (−0.5%).", "DD-RSH-CAM's share of exact exchange comes from the electronic permittivity in r²SCAN, and wasn't made self-consistent. Fitted to the screening in the random-phase approximation on r²SCAN's bands, its inverse range is 1.28 Å⁻¹.", "The search can still miss a lower structure. In 91 settled defects of a random sample, twelve further random starting structures at each charge that they held lowered the least energy at some Fermi level by over 0.1 eV in 11, in r²SCAN's first supercell. The median of those falls was 0.4 eV (17% of the gap), and the largest 1.9 eV. Counting unstable charges too, 27 of 424 states fell by over 0.1 eV. This record's values include no such further random structures.", "At a charge of +4, the stage with random starts replaced the search's earlier state, for a gain of under 0.5 eV. That earlier state may not have gone on to any larger supercell or hybrid, where it could be the lower. ", "To scale any error here, 0.1 eV is 3.3% of this crystal's gap in HSE06. The tests and other runs of ours that the methods' notes cite mostly used earlier builds of the programs."], "on r²SCAN": ["Aligned by the mean electrostatic potential, HSE06's valence-band top lies 0.42 eV below r²SCAN's, and its conduction-band bottom 0.22 eV above r²SCAN's, whose gap is 2.40 eV with the supercell's settings. Unless it is said below, a deep level stays put while those edges move, so its depth changes by that edge's shift.", "With r²SCAN, VASP also relaxed the states that are stable or nearly so in a larger supercell, of 96 atoms whose images lie 13.4 Å apart, and corrected them likewise. That changed their energies by +0.65 eV at +4, +0.23 eV at +3, +0.10 eV at +2, +0.03 eV at +1, −0.01 eV at 0, +0.01 eV at −1, 0.00 eV at −1 with the hole trapped and +0.03 eV at −2. The results include those changes, while the structures and the relaxation that follows a capture are the first cell's. Any other charge takes the change of the nearest one that was repeated without a trapped carrier. Counting from the valence-band top, the first cell alone gave (+4/+1) at 0.59 eV; (+1/0) at 0.88 eV; (0/−1) at 1.81 eV; (−1/−2) at 2.50 eV. A still larger cell might move (+4/+1) by up to as much again, either way.", "The level (+4/+1) takes more than one electron at once, but there the charge +3 lies 0.01 eV higher and +2 lies 0.03 eV higher, so near that a negative U isn't shown.", "At a charge of −2, it has 4 Zn at 2.30 Å, where S had 4 Zn at 2.34 Å. At a charge of −1, with one unpaired electron and 42% of the atoms' spin on one Ge, it has 4 Zn at 2.37 Å, where S had 4 Zn at 2.34 Å. At a charge of 0, with two unpaired electrons and 44% of the atoms' spin on one Ge, it has 4 Zn at 2.45 Å, where S had 4 Zn at 2.34 Å. At a charge of +1, with one unpaired electron and 45% of the atoms' spin on one Ge, it has 4 Zn at 2.46 to 2.61 Å, where S had 4 Zn at 2.34 Å. At a charge of +4, it has 2 S at 2.50 to 2.54 Å, 1 Se at 2.55 Å and 1 Zn at 2.81 Å, where S had 4 Zn at 2.34 Å (of which 3 Zn are now 3.67 to 3.89 Å away), and lies 1.6 Å off the site, and one Zn atom has moved 2.1 Å away from the defect's site.", "At a charge of +2 it or the atoms near it can rearrange, but the best such structure that was found misses being stable by 0.03 eV where it comes nearest: it has 3 Zn at 2.37 to 2.84 Å and 1 Se at 2.79 Å, where S had 4 Zn at 2.34 Å (of which 1 Zn is now 3.41 Å away), and lies 0.7 Å off the site.", "These energies put the crystal 8 meV per atom above its competing phases of other formulas, which is within the functional's error, so it is taken as level with them, which narrows the chemical potentials' range or fixes them.", "Of that relaxation, 0.11 eV is the correction for the cell's size, mostly for the ions' polarisation beyond it. The motion and its forces are only those within the cell. By the forces that set off that motion, the phonons' mean energy is 21 meV, and so the Huang–Rhys factor is 18. That makes the band 0.21 eV wide at half its height in the cold, and 0.34 eV at 300 K. The two states' parabolas cross 1.4 eV up, which is the classical barrier to capture without light. Any error in HSE06's gap passes into these energies. Stiff modes rule the phonons' mean energy, so the Huang–Rhys factor is a lower bound. In our tests of an earlier version of this method in GaN, emission peaks were 0.15 to 0.9 eV too low, or 4 to 26% of its gap.", "The spin isn't settled, since in the first supercell, with three unpaired electrons the charge of +1 lies only about 0.03 eV higher than with one.", "The size correction reaches 2.0 eV in the first supercell, so the energy at a charge of +4 is less sure. The level (+4/+1) lies inside r²SCAN's own valence band, and would leave the gap if it moved with that edge to HSE06's. HSE06 often makes so wide a gap too narrow, by a few tenths of an eV or, in the widest, by over 2 eV, so levels may lie further from one edge or both than is given, and one just inside the true gap may be missed. The edges' error also passes into the formation energies of charged states, and of those with a shallow or localised carrier.", "The chemical potentials rest on energies at 0 K in r²SCAN, by our DFT code, of the elements, the host and any competing phases, each relaxed within its symmetry and searched for lower magnetic states in small cells. Those phases were picked from lists of known and predicted crystals by earlier calculations and learned potentials' estimates, so one may have been missed. Unmeasured cells that seem to be only the host with a little of the guest weren't counted."], "on HSE06": ["Our DFT code then relaxed the perfect cell and eleven of the defect's structures in HSE06, on the same lattice. The perfect cell's atoms hardly moved. The valence-band top and the gap of 3.03 eV are HSE06's by our DFT code for the crystal's own cell, whose atoms were relaxed likewise, but on a k-mesh and with its symmetry kept. That hardly changed the gap.", "At each structure's end our DFT code searched for a lower electronic state, with the net spin free. The atoms were held in that search, so it can miss a state that is lower only once they have moved. For the states that count it found none more than 0.03 eV lower.", "At a charge of +4 the defect was also relaxed from the structure and spin that it has in DD-RSH-CAM, which gave the state that counts, whose gain on relaxing is from there.", "With r²SCAN, VASP also relaxed the states that are stable or nearly so in a larger supercell, of 96 atoms whose images lie 13.4 Å apart, and corrected them likewise. That changed their energies by +0.65 eV at +4, +0.23 eV at +3, +0.10 eV at +2, +0.03 eV at +1, −0.01 eV at 0, +0.01 eV at −1 and +0.03 eV at −2. HSE06 wasn't run in that cell, and its energies at those charges are given the same changes. A still larger cell might move a level by up to as much again, either way. Any other charge takes the change of the nearest one that was repeated without a trapped carrier. Where its own hole is spread and not trapped, that state takes the change of the one without it.", "As the Fermi level rises through the gap, the defect's charge goes from +4 to +1, then 0, then −1, then −2. (+4/+1) lies 0.57 eV above the valence-band top and 2.47 eV below the conduction-band bottom. It takes more than one electron at once, but there the charge +3 lies 0.09 eV higher and +2 lies 0.02 eV higher, so near that a negative U isn't shown. (+1/0) lies 0.89 eV above the valence-band top and 2.14 eV below the conduction-band bottom. (0/−1) lies 1.88 eV above the valence-band top and 1.16 eV below the conduction-band bottom. (−1/−2) lies 2.57 eV above the valence-band top and 0.46 eV below the conduction-band bottom.", "At a charge of −2, it has 4 Zn at 2.32 Å, where S had 4 Zn at 2.34 Å. At a charge of −1, with one unpaired electron and 42% of the atoms' spin on one Ge, it has 4 Zn at 2.38 Å, where S had 4 Zn at 2.34 Å. At a charge of 0, with two unpaired electrons and 44% of the atoms' spin on one Ge, it has 4 Zn at 2.47 Å, where S had 4 Zn at 2.34 Å. At a charge of +1, with one unpaired electron and 46% of the atoms' spin on one Ge, it has 4 Zn at 2.50 to 2.66 Å, where S had 4 Zn at 2.34 Å. At a charge of +4, it has 2 S at 2.46 Å, 1 Se at 2.58 Å and 1 Zn at 2.85 Å, where S had 4 Zn at 2.34 Å (of which 3 Zn are now 3.67 to 3.99 Å away), and lies 1.8 Å off the site, and one Zn atom has moved 2.3 Å away from the defect's site.", "At a charge of +2 it can rearrange, but the best such structure that was found misses being stable by 0.02 eV where it comes nearest: it has 2 Zn at 2.39 to 2.54 Å and 1 Se at 2.64 Å, where S had 4 Zn at 2.34 Å (of which 2 Zn are now 3.04 to 3.48 Å away), and lies 0.8 Å off the site, and 2 Zn atoms have moved 0.6 to 0.7 Å off their sites.", "The defect's own relaxation in HSE06 gained 0.02 eV at +4, 0.01 eV at +3, 0.06 eV at +2, 0.03 eV at +1, 0.01 eV at 0, 0.00 eV at −1 and 0.01 eV at −2.", "At a charge of −1 the defect can capture a hole from the valence-band top, which frees 1.88 eV. The atoms then move, by 4.2 amu^½ Å in mass-weighted distance, and give 0.47 eV to phonons, so the emission peaks at 1.40 eV. Of that relaxation, 0.12 eV is the correction for the cell's size, mostly for the ions' polarisation beyond it. The motion and its forces are only those within the cell. By the forces that set off that motion, the phonons' mean energy is 23 meV, and so the Huang–Rhys factor is 21. That makes the band 0.24 eV wide at half its height in the cold, and 0.38 eV at 300 K. The two states' parabolas cross 1.0 eV up, which is the classical barrier to capture without light. Any error in HSE06's gap passes into these energies. Stiff modes rule the phonons' mean energy, so the Huang–Rhys factor is a lower bound. This hybrid's light, as it's calculated here, wasn't checked against measurement.", "HSE06 often makes so wide a gap too narrow, by a few tenths of an eV or, in the widest, by over 2 eV, so levels may lie further from one edge or both than is given, and one just inside the true gap may be missed."], "on DD-RSH-CAM": ["Our DFT code then relaxed the perfect cell and eleven of the defect's structures in DD-RSH-CAM, on the same lattice. The perfect cell's atoms hardly moved. The valence-band top and the gap of 3.71 eV are DD-RSH-CAM's by our DFT code for the crystal's own cell, whose atoms were relaxed likewise, but on a k-mesh and with its symmetry kept. That widened the gap by 0.01 eV. DD-RSH-CAM's share of exact exchange falls from 100% at short range to 18% at long range, which is the inverse of the crystal's electronic permittivity, and is half way between at 0.4 Å.", "At each structure's end our DFT code searched for a lower electronic state, with the net spin free. The atoms were held in that search, so it can miss a state that is lower only once they have moved. For the states that count it found none more than 0.03 eV lower.", "At a charge of +4 the defect was also relaxed from the structure and spin that it has in HSE06, which gave no clearly lower state that it holds tightly.", "With r²SCAN, VASP also relaxed the states that are stable or nearly so in a larger supercell, of 96 atoms whose images lie 13.4 Å apart, and corrected them likewise. That changed their energies by +0.65 eV at +4, +0.23 eV at +3, +0.10 eV at +2, +0.03 eV at +1, −0.01 eV at 0, +0.01 eV at −1 and +0.03 eV at −2. DD-RSH-CAM wasn't run in that cell, and its energies at those charges are given the same changes. A still larger cell might move a level by up to as much again, either way. Any other charge takes the change of the nearest one that was repeated without a trapped carrier. Where its own hole is spread and not trapped, that state takes the change of the one without it.", "As the Fermi level rises through the gap, the defect's charge goes from +4 to +1, then 0, then −1, then −2. (+4/+1) lies 1.01 eV above the valence-band top and 2.69 eV below the conduction-band bottom. It takes more than one electron at once (negative U), and there the charge +3 lies 0.23 eV higher and +2 lies 0.05 eV higher. (+1/0) lies 1.31 eV above the valence-band top and 2.39 eV below the conduction-band bottom. (0/−1) lies 2.34 eV above the valence-band top and 1.36 eV below the conduction-band bottom. (−1/−2) lies 3.06 eV above the valence-band top and 0.65 eV below the conduction-band bottom.", "That puts (+4/+1) 2.65 eV, (+1/0) 2.19 eV, (0/−1) 1.21 eV and (−1/−2) 0.51 eV below HSE06's conduction-band bottom.", "At a charge of −2, it has 4 Zn at 2.34 Å, where S had 4 Zn at 2.34 Å. At a charge of −1, with one unpaired electron and 44% of the atoms' spin on one Ge, it has 4 Zn at 2.40 Å, where S had 4 Zn at 2.34 Å. At a charge of 0, with two unpaired electrons and 46% of the atoms' spin on one Ge, it has 4 Zn at 2.49 Å, where S had 4 Zn at 2.34 Å. At a charge of +1, with one unpaired electron and 48% of the atoms' spin on one Ge, it has 4 Zn at 2.53 to 2.68 Å, where S had 4 Zn at 2.34 Å. At a charge of +4, it has 2 S at 2.44 Å, 1 Se at 2.55 Å and 1 Zn at 2.86 Å, where S had 4 Zn at 2.34 Å (of which 3 Zn are now 3.62 to 3.97 Å away), and lies 1.8 Å off the site, and one Zn atom has moved 2.3 Å away from the defect's site.", "At a charge of +2 it can rearrange, but the best such structure that was found misses being stable by 0.05 eV where it comes nearest: it has 2 Zn at 2.43 to 2.57 Å and 1 Se at 2.63 Å, where S had 4 Zn at 2.34 Å (of which 2 Zn are now 2.98 to 3.34 Å away), and lies 0.7 Å off the site, and one Zn atom has moved 0.8 Å away from the defect's site.", "The defect's own relaxation in DD-RSH-CAM gained 0.14 eV at +4, 0.04 eV at +3, 0.12 eV at +2, 0.07 eV at +1, 0.02 eV at 0, 0.01 eV at −1 and 0.02 eV at −2.", "At a charge of −1 the defect can capture a hole from the valence-band top, which frees 2.34 eV. The atoms then move, by 4.5 amu^½ Å in mass-weighted distance, and give 0.51 eV to phonons, so the emission peaks at 1.84 eV. Of that relaxation, 0.12 eV is the correction for the cell's size, mostly for the ions' polarisation beyond it. The motion and its forces are only those within the cell. By the forces that set off that motion, the phonons' mean energy is 23 meV, and so the Huang–Rhys factor is 22. That makes the band 0.26 eV wide at half its height in the cold, and 0.39 eV at 300 K. The two states' parabolas cross 1.7 eV up, which is the classical barrier to capture without light. Any error in DD-RSH-CAM's gap passes into these energies. Stiff modes rule the phonons' mean energy, so the Huang–Rhys factor is a lower bound. This hybrid's light, as it's calculated here, wasn't checked against measurement."]}, "run_times": ["HSE06 single point, with a search for lower states, in our DFT code, 2 runs (48 atoms): 111 to 370 s each on 8 vCPUs (AMD EPYC, Intel Xeon).", "HSE06 relaxation, with a search for lower states, in our DFT code, 12 runs (48 atoms): 55 to 670 s each on 8 vCPUs (AMD EPYC, Intel Xeon).", "HSE06 band edges of the host in our DFT code (8 atoms): 5 s on 16 vCPUs (AMD EPYC).", "HSE06 relaxation of the host's own cell in our DFT code (8 atoms): 12 s on 8 vCPUs (AMD EPYC).", "HSE06 band edges of the host in our DFT code (8 atoms): 9 s on 8 vCPUs (AMD EPYC).", "DD-RSH-CAM single point, with a search for lower states, in our DFT code, 2 runs (48 atoms): 128 to 277 s each on 8 vCPUs (AMD EPYC, Intel Xeon).", "DD-RSH-CAM relaxation, with a search for lower states, in our DFT code, 13 runs (48 atoms): 63 to 917 s each on 8 vCPUs (AMD EPYC, Intel Xeon).", "DD-RSH-CAM band edges of the host in our DFT code (8 atoms): 8 s on 16 vCPUs (AMD EPYC).", "DD-RSH-CAM relaxation of the host's own cell in our DFT code (8 atoms): 11 s on 8 vCPUs (AMD EPYC).", "DD-RSH-CAM band edges of the host in our DFT code (8 atoms): 12 s on 8 vCPUs (AMD EPYC).", "HSE06 single point of a reference in our DFT code, 2 runs (2 to 32 atoms): 16 to 44 s each on 8 vCPUs (AMD EPYC).", "r²SCAN single point, with a search for lower states, in our DFT code, 6 runs (48 atoms): 29 to 173 s each on 8 vCPUs (AMD EPYC, Intel Xeon).", "r²SCAN single point of a reference in our DFT code, 2 runs (2 to 32 atoms): 3 to 7 s each on 8 vCPUs (AMD EPYC).", "G₀W₀ of the host in our DFT code (8 atoms): 8 s on 16 vCPUs (AMD EPYC).", "G₀W₀ of a doped supercell in our DFT code, 3 runs (48 atoms): 41 to 92 s each on 16 vCPUs (AMD EPYC)."]}